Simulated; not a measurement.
{"material": "Pd₂Ga on SiGe(110)", "family": "metallic compounds on silicon and germanium", "design": {"semiconductor": "SiGe", "face": "(110)", "contact": "Pd2Ga"}, "name": "Pd₂Ga on SiGe(110)", "semiconductor": "SiGe", "semiconductor_face": "(110)", "contact": "Pd2Ga", "contact_structure": "relaxed from COD 8102983", "contact_space_group": "Pnma", "spin": "none, so any magnetic order is left out", "terminating_element": null, "segregated_element": null, "method": "Periodic cells of alternating semiconductor and contact, each with two interfaces and its own orientation of the contact, which takes the strain. The learned potential PET-MAD chose each cell's endings and arrangement. Our DFT code then relaxed all but the semiconductor's middle in r²SCAN (PAW, 480 eV). A barrier joins r²SCAN's Fermi level to the bulk's HSE06 band edges through the electrostatic potential in that middle, with spin–orbit coupling in the valence edge. It and the interface energy are means of the cell's two interfaces. The interface energy is against the bulk semiconductor and the strained contact, whose strain energy is the learned potential's, at the chemical potentials given, which are in the middle of any range that is left free, and against the pure element for any added atoms. That with no reservoir has each cell at the potentials that favour it least, of those that the two crystals allow. A relaxation has settled once its forces are under 0.12 eV/Å and the next step promises under 0.03 eV, or once they are under 0.35 eV/Å and two steps have gained under 0.03 eV.", "check_against_measurements": {"summary": "This method failed its comparison with measurements on such contacts. Against published barriers of 12 compound contacts on Si and Ge, half of them sputtered nitrides and most with one reading, it was 0.30 eV off (root mean square). The difference between two contacts was 0.36 eV off, which is worse than the 0.26 eV of predicting none, and had the right sign in only 7 of 18 pairs that differ by 0.2 eV or more. Three of the nitrides, including the worst miss, had an amorphous layer at the interface, which the calculation lacks, but it fails without them too. SiGe and interface energies are unchecked. So these values are this method's, and aren't known to be a real contact's.", "properties": {}}, "notes": ["every interface is clean and at 0 K; the search lets the outer 3 to 4 Å of each crystal mix, which for a reactive metal can take up most or all of the contact, as that may be only 11 Å thick", "the search is short and can miss the lowest arrangement, and the barriers have no image lowering or band bending", "the k-mesh is shifted to leave out the zone's centre, so states at a band's very edge aren't sampled; a negative barrier means that the Fermi level lies in the band, and its size is rough", "VASP supplied the band edges' small steps from the k-mesh to the true extrema, and the spin–orbit shift", "SiGe is an ordered crystal, which stands for the alloy with equal parts"], "caution": "Some of these results are doubtful; see the notes after them.", "electron_barrier_eV": 0.78, "hole_barrier_eV": 0.26, "hse06_band_gap_eV": 1.03, "interface_energy_J_per_m2": 0.4, "interface_energy_with_no_reservoir_J_per_m2": 1.02, "values_are": "means over the cells", "cells_without_a_result": 0, "barrier_standard_error_eV": 0.09, "barrier_standard_error_is": "from these cells' scatter", "chemical_potentials_against_the_elements_eV": {"Si": 0.01, "Ge": 0.01, "Pd": -0.49, "Ga": -0.99}, "cells": [{"contact_face": "(001)", "contact_strains_percent": [0.1, -3.3], "area_angstrom2": 43.5, "formula": "Ga9Ge25Pd25Si25", "electron_barrier_eV": 0.9, "hole_barrier_eV": 0.14, "interface_energy_J_per_m2": 0.22, "rough_electron_barriers_at_the_semiconductors_upper_and_lower_faces_from_the_field_in_its_middle_eV": [1.05, 0.75], "k_mesh": [4, 4, 1], "largest_force_eV_per_angstrom": 0.074, "relaxation_settled": true, "thickest_mixed_layer_angstrom": 1.6, "contact_atoms": 34, "contact_atoms_over_3.6_angstrom_from_the_semiconductors": 13, "structure_from_the_learned_potential": {"lattice_angstrom": [[3.921, 5.545, 0.0], [-3.921, 5.545, 0.0], [0.878, 2.269, 35.328]], "species": ["Pd", "Pd", "Pd", "Pd", "Ga", "Ga", "Pd", "Pd", "Pd", "Pd", "Si", "Si", "Pd", "Ge", "Si", "Si", "Ge", "Ge", "Ge", "Si", "Si", "Ge", "Si", "Si", "Ge", "Ge", "Si", "Si", "Ge", "Ge", "Si", "Si", "Ge", "Ge", "Si", "Si", "Ge", "Ge", "Si", "Si", "Ge", "Ge", "Si", "Si", "Ge", "Ge", "Si", "Si", "Ge", "Ge", "Ge", "Ge", "Si", "Si", "Si", "Si", "Ge", "Ge", "Ge", "Ge", "Pd", "Pd", "Pd", "Pd", "Ga", "Si", "Pd", "Pd", "Pd", "Pd", "Ga", "Ga", "Pd", "Pd", "Pd", "Pd", "Ga", "Ga", "Pd", "Pd", "Pd", "Pd", "Ga", "Ga"], "cartesian_positions_angstrom": [[1.092, 5.818, -15.134], [-2.864, 5.819, -15.132], [1.064, 8.574, -14.468], [1.08, 3.046, -14.461], [-0.89, 4.503, -13.898], [3.013, 4.501, -13.762], [-0.9, 6.932, -13.358], [-0.903, 1.418, -13.279], [-2.827, 5.011, -12.216], [0.955, 5.176, -12.19], [1.103, 2.105, -12.142], [1.011, 7.748, -12.094], [-0.938, 8.944, -11.328], [-0.811, 3.489, -11.241], [-0.043, 10.95, -10.016], [-0.002, 5.482, -9.868], [1.979, 6.925, -9.814], [-1.955, 6.917, -9.809], [0.005, 9.716, -7.903], [-1.953, 8.317, -7.85], [1.954, 8.318, -7.84], [0.009, 4.149, -7.843], [-3.917, 5.536, -5.907], [0.003, 5.543, -5.886], [-1.958, 6.93, -5.882], [1.964, 6.93, -5.88], [-1.96, 8.317, -3.921], [-1.96, 2.772, -3.921], [0.0, 9.703, -3.921], [0.0, 4.158, -3.921], [0.0, 0.0, -1.96], [0.0, 5.545, -1.96], [-1.96, 6.931, -1.96], [1.96, 6.931, -1.96], [-1.96, 8.317, 0.0], [-1.96, 2.772, 0.0], [0.0, 9.703, 0.0], [0.0, 4.158, 0.0], [-3.921, 5.545, 1.96], [0.0, 5.545, 1.96], [-1.96, 6.931, 1.96], [1.96, 6.931, 1.96], [1.96, 2.772, 3.921], [-1.96, 2.772, 3.921], [0.0, 9.703, 3.921], [0.0, 4.158, 3.921], [-3.925, 5.55, 5.875], [-0.003, 5.542, 5.878], [-1.96, 6.938, 5.901], [1.956, 6.939, 5.902], [-0.004, 4.144, 7.825], [-0.004, 9.706, 7.824], [-1.959, 8.306, 7.895], [1.948, 8.306, 7.896], [-0.007, 0.085, 9.719], [-0.007, 5.562, 9.758], [-1.95, 6.984, 9.932], [1.937, 6.984, 9.933], [-0.002, 9.636, 11.546], [-0.002, 3.957, 11.56], [-1.898, 8.132, 12.101], [1.89, 8.132, 12.102], [1.75, 5.406, 12.97], [-1.763, 5.405, 12.972], [-0.006, 1.091, 13.525], [-0.005, 6.919, 13.641], [-0.006, 9.371, 13.998], [-0.006, 3.597, 14.04], [-1.944, 7.449, 14.993], [1.93, 7.451, 14.993], [1.941, 4.433, 15.443], [-1.953, 4.434, 15.444], [-0.008, 0.312, 16.162], [-0.006, 5.848, 16.108], [-0.008, 8.62, 16.81], [-0.008, 3.072, 16.836], [1.967, 7.224, 17.588], [-1.978, 7.224, 17.588], [1.953, 4.68, 17.993], [-1.966, 4.68, 17.994], [-0.004, 0.941, 19.011], [-0.005, 6.503, 18.946], [-0.007, 9.467, 19.36], [-0.006, 3.962, 19.395]]}, "structure_relaxed_in_r2scan": {"lattice_angstrom": [[3.921, 5.545, 0.0], [-3.921, 5.545, 0.0], [0.864, 2.241, 35.31]], "species": ["Pd", "Pd", "Pd", "Pd", "Ga", "Ga", "Pd", "Pd", "Pd", "Pd", "Si", "Si", "Pd", "Ge", "Si", "Si", "Ge", "Ge", "Ge", "Si", "Si", "Ge", "Si", "Si", "Ge", "Ge", "Si", "Si", "Ge", "Ge", "Si", "Si", "Ge", "Ge", "Si", "Si", "Ge", "Ge", "Si", "Si", "Ge", "Ge", "Si", "Si", "Ge", "Ge", "Si", "Si", "Ge", "Ge", "Ge", "Ge", "Si", "Si", "Si", "Si", "Ge", "Ge", "Ge", "Ge", "Pd", "Pd", "Pd", "Pd", "Ga", "Si", "Pd", "Pd", "Pd", "Pd", "Ga", "Ga", "Pd", "Pd", "Pd", "Pd", "Ga", "Ga", "Pd", "Pd", "Pd", "Pd", "Ga", "Ga"], "cartesian_positions_angstrom": [[1.125, 5.869, -15.132], [-2.86, 5.886, -15.109], [1.123, 8.628, -14.435], [1.083, 3.11, -14.383], [-0.869, 4.618, -13.885], [3.039, 4.542, -13.743], [-0.831, 7.031, -13.346], [-0.923, 1.461, -13.22], [-2.847, 5.038, -12.153], [0.965, 5.271, -12.137], [1.134, 2.022, -12.131], [1.05, 7.896, -11.963], [-0.995, 8.956, -11.298], [-0.682, 3.537, -11.281], [-0.059, 10.949, -9.975], [0.015, 5.493, -9.78], [1.949, 6.893, -9.777], [-1.956, 6.899, -9.774], [-0.005, 9.713, -7.878], [-1.958, 8.306, -7.816], [1.93, 8.307, -7.82], [-0.006, 4.113, -7.825], [-3.925, 5.537, -5.897], [-0.003, 5.531, -5.88], [-1.962, 6.919, -5.87], [1.951, 6.921, -5.873], [-1.96, 8.317, -3.921], [-1.96, 2.772, -3.921], [0.0, 9.703, -3.921], [0.0, 4.158, -3.921], [0.0, 0.0, -1.96], [0.0, 5.545, -1.96], [-1.96, 6.931, -1.96], [1.96, 6.931, -1.96], [-1.96, 8.317, 0.0], [-1.96, 2.772, 0.0], [0.0, 9.703, 0.0], [0.0, 4.158, 0.0], [-3.921, 5.545, 1.96], [0.0, 5.545, 1.96], [-1.96, 6.931, 1.96], [1.96, 6.931, 1.96], [1.96, 2.772, 3.921], [-1.96, 2.772, 3.921], [0.0, 9.703, 3.921], [0.0, 4.158, 3.921], [-3.922, 5.548, 5.859], [-0.002, 5.544, 5.86], [-1.961, 6.932, 5.895], [1.957, 6.931, 5.894], [-0.004, 4.132, 7.783], [-0.002, 9.688, 7.785], [-1.959, 8.302, 7.871], [1.953, 8.301, 7.87], [-0.002, 0.067, 9.68], [-0.006, 5.565, 9.702], [-1.955, 6.978, 9.924], [1.947, 6.976, 9.924], [-0.014, 9.634, 11.522], [-0.003, 4.003, 11.541], [-1.929, 8.149, 12.099], [1.914, 8.152, 12.094], [1.797, 5.433, 12.984], [-1.797, 5.434, 12.974], [-0.001, 1.153, 13.53], [-0.004, 6.88, 13.697], [-0.004, 9.331, 13.971], [-0.0, 3.654, 14.033], [-1.95, 7.48, 14.999], [1.942, 7.49, 14.991], [1.956, 4.424, 15.479], [-1.961, 4.44, 15.457], [-0.01, 0.344, 16.148], [0.002, 5.883, 16.107], [0.005, 8.65, 16.836], [-0.007, 3.113, 16.857], [1.983, 7.212, 17.578], [-1.983, 7.243, 17.591], [1.962, 4.711, 18.031], [-1.96, 4.733, 17.992], [0.008, 0.943, 19.032], [-0.0, 6.536, 18.957], [0.007, 9.492, 19.371], [-0.013, 4.008, 19.41]]}}, {"contact_face": "(010)", "contact_strains_percent": [0.5, 0.1], "area_angstrom2": 43.5, "formula": "Ga11Ge25Pd30Si26", "electron_barrier_eV": 0.6, "hole_barrier_eV": 0.43, "interface_energy_J_per_m2": 0.45, "depth_of_the_deepest_atom_whose_bonding_differs_from_the_bulks_angstrom": 4.0, "k_mesh": [6, 4, 1], "largest_force_eV_per_angstrom": 0.097, "relaxation_settled": true, "thickest_mixed_layer_angstrom": 2.6, "contact_atoms": 41, "contact_atoms_over_3.6_angstrom_from_the_semiconductors": 20, "structure_from_the_learned_potential": {"lattice_angstrom": [[0.0, 5.545, 0.0], [-7.841, 0.0, 0.0], [0.147, -1.321, 37.928]], "species": ["Pd", "Pd", "Pd", "Ga", "Ga", "Pd", "Ga", "Pd", "Si", "Pd", "Pd", "Pd", "Si", "Pd", "Ge", "Ge", "Pd", "Ge", "Si", "Si", "Ge", "Si", "Si", "Ge", "Ge", "Si", "Si", "Ge", "Ge", "Si", "Si", "Ge", "Ge", "Si", "Si", "Ge", "Ge", "Si", "Si", "Ge", "Ge", "Si", "Si", "Ge", "Ge", "Si", "Si", "Ge", "Ge", "Si", "Si", "Ge", "Ge", "Ge", "Si", "Si", "Ge", "Ge", "Ge", "Si", "Si", "Pd", "Pd", "Pd", "Pd", "Ge", "Si", "Si", "Pd", "Pd", "Pd", "Pd", "Ga", "Ga", "Ga", "Ga", "Pd", "Pd", "Pd", "Pd", "Ga", "Ga", "Pd", "Pd", "Pd", "Pd", "Ga", "Ga", "Pd", "Pd", "Pd", "Pd"], "cartesian_positions_angstrom": [[-0.452, 4.843, -15.99], [-6.14, 1.507, -15.895], [-3.188, 4.189, -15.861], [-5.805, 4.105, -15.833], [-3.601, 1.146, -15.745], [-1.149, 2.045, -15.751], [-7.493, 0.572, -13.982], [-4.569, 2.903, -13.921], [-2.136, 2.857, -13.791], [-7.336, 3.452, -13.751], [-5.009, 0.095, -13.67], [-2.061, 5.359, -13.582], [-6.018, 1.905, -12.304], [-0.743, 1.838, -11.95], [-3.704, 4.404, -11.913], [-0.693, 4.33, -11.742], [-3.512, 1.852, -11.713], [-5.834, 1.348, -9.901], [-0.039, 5.59, -9.811], [-3.858, 5.531, -9.782], [-1.958, 1.468, -9.728], [-5.884, 2.762, -7.926], [-1.954, 2.812, -7.792], [-7.83, 4.165, -7.854], [-3.924, 4.142, -7.823], [-3.932, 0.004, -5.883], [0.017, -0.004, -5.887], [-5.881, 1.404, -5.911], [-1.952, 1.373, -5.872], [-1.96, 2.772, -3.921], [-5.881, 2.772, -3.921], [-3.921, 4.158, -3.921], [0.0, 4.158, -3.921], [0.0, 0.0, -1.96], [-3.921, 0.0, -1.96], [-1.96, 1.386, -1.96], [-5.881, 1.386, -1.96], [-5.881, 2.772, 0.0], [-1.96, 2.772, 0.0], [0.0, 4.158, 0.0], [-3.921, 4.158, 0.0], [-3.921, 0.0, 1.96], [0.0, 0.0, 1.96], [-5.881, 1.386, 1.96], [-1.96, 1.386, 1.96], [-1.96, 2.772, 3.921], [-5.881, 2.772, 3.921], [-3.921, 4.158, 3.921], [0.0, 4.158, 3.921], [-0.001, -0.019, 5.909], [-3.92, 0.006, 5.881], [-1.955, 1.379, 5.881], [-5.887, 1.373, 5.87], [-3.912, 4.153, 7.825], [-1.983, 2.775, 7.831], [-5.873, 2.766, 7.838], [-0.028, 4.129, 7.884], [-5.886, 1.299, 9.772], [-2.066, 1.488, 9.848], [-0.14, 5.572, 9.872], [-3.914, 5.41, 9.912], [-6.185, 3.842, 10.231], [-2.094, 4.841, 11.723], [-4.133, 1.544, 11.866], [-7.036, 1.815, 11.959], [-4.538, 4.105, 12.043], [-1.593, 2.43, 12.064], [-7.454, 4.883, 12.116], [-5.852, 5.472, 13.821], [-0.915, 0.798, 13.87], [-3.033, 2.99, 13.938], [-0.199, 3.544, 13.942], [-3.308, 0.112, 14.016], [-5.618, 2.492, 14.062], [-7.288, 4.901, 15.987], [-1.714, 2.153, 16.003], [-7.029, 1.876, 16.032], [-4.819, 4.031, 15.993], [-4.206, 1.275, 16.026], [-2.005, 4.726, 15.992], [-5.623, 2.678, 18.018], [-3.4, 5.435, 18.026], [-0.928, 0.773, 18.028], [-5.943, 0.098, 18.023], [-0.278, 3.555, 18.021], [-3.07, 2.888, 18.03], [-7.332, 4.924, 20.012], [-1.7, 2.122, 20.043], [-6.986, 1.916, 20.018], [-4.848, 4.022, 20.051], [-4.178, 1.245, 20.059], [-2.068, 4.727, 20.065]]}, "structure_relaxed_in_r2scan": {"lattice_angstrom": [[0.0, 5.545, 0.0], [-7.841, 0.0, 0.0], [0.041, -1.561, 38.052]], "species": ["Pd", "Pd", "Pd", "Ga", "Ga", "Pd", "Ga", "Pd", "Si", "Pd", "Pd", "Pd", "Si", "Pd", "Ge", "Ge", "Pd", "Ge", "Si", "Si", "Ge", "Si", "Si", "Ge", "Ge", "Si", "Si", "Ge", "Ge", "Si", "Si", "Ge", "Ge", "Si", "Si", "Ge", "Ge", "Si", "Si", "Ge", "Ge", "Si", "Si", "Ge", "Ge", "Si", "Si", "Ge", "Ge", "Si", "Si", "Ge", "Ge", "Ge", "Si", "Si", "Ge", "Ge", "Ge", "Si", "Si", "Pd", "Pd", "Pd", "Pd", "Ge", "Si", "Si", "Pd", "Pd", "Pd", "Pd", "Ga", "Ga", "Ga", "Ga", "Pd", "Pd", "Pd", "Pd", "Ga", "Ga", "Pd", "Pd", "Pd", "Pd", "Ga", "Ga", "Pd", "Pd", "Pd", "Pd"], "cartesian_positions_angstrom": [[-0.448, 4.872, -15.952], [-6.123, 1.634, -15.924], [-3.252, 4.379, -15.955], [-5.838, 4.184, -15.881], [-3.598, 1.342, -15.924], [-1.139, 2.054, -15.9], [-7.302, 0.585, -13.972], [-4.579, 3.136, -13.886], [-2.088, 3.262, -14.19], [-7.447, 3.308, -13.761], [-4.765, 0.345, -13.783], [-1.888, 5.605, -13.598], [-5.707, 1.94, -12.272], [-0.135, 1.676, -11.592], [-3.692, 4.639, -11.97], [-0.897, 4.106, -11.709], [-2.793, 2.275, -11.998], [-5.971, 1.297, -9.885], [-0.202, 5.447, -9.775], [-3.972, 5.523, -9.766], [-2.058, 1.427, -9.734], [-5.944, 2.718, -7.907], [-2.01, 2.768, -7.792], [-7.884, 4.119, -7.801], [-3.984, 4.113, -7.841], [-3.971, -0.022, -5.888], [-0.02, -0.006, -5.872], [-5.912, 1.383, -5.897], [-2.0, 1.355, -5.866], [-1.96, 2.772, -3.921], [-5.881, 2.772, -3.921], [-3.921, 4.158, -3.921], [0.0, 4.158, -3.921], [0.0, 0.0, -1.96], [-3.921, 0.0, -1.96], [-1.96, 1.386, -1.96], [-5.881, 1.386, -1.96], [-5.881, 2.772, 0.0], [-1.96, 2.772, 0.0], [0.0, 4.158, 0.0], [-3.921, 4.158, 0.0], [-3.921, 0.0, 1.96], [0.0, 0.0, 1.96], [-5.881, 1.386, 1.96], [-1.96, 1.386, 1.96], [-1.96, 2.772, 3.921], [-5.881, 2.772, 3.921], [-3.921, 4.158, 3.921], [0.0, 4.158, 3.921], [0.082, 0.049, 5.858], [-3.848, 0.037, 5.87], [-1.893, 1.408, 5.875], [-5.803, 1.426, 5.898], [-3.772, 4.244, 7.84], [-1.849, 2.84, 7.8], [-5.709, 2.865, 7.85], [0.104, 4.203, 7.803], [-5.591, 1.337, 9.724], [-1.804, 1.516, 9.781], [0.187, 5.72, 9.767], [-3.595, 5.465, 9.921], [-6.751, 3.567, 10.263], [-2.444, 4.584, 11.936], [-4.349, 1.368, 12.022], [-7.225, 1.568, 12.015], [-4.882, 3.952, 11.825], [-1.828, 2.195, 12.15], [-7.741, 4.773, 12.111], [-6.054, 5.233, 13.866], [-1.144, 0.608, 13.915], [-3.247, 2.794, 14.05], [-0.401, 3.359, 13.93], [-3.529, -0.173, 14.157], [-5.81, 2.35, 14.098], [-7.449, 4.759, 16.042], [-1.87, 1.992, 16.071], [-7.191, 1.736, 16.068], [-5.007, 3.892, 16.081], [-4.368, 1.131, 16.074], [-2.132, 4.534, 16.068], [-5.771, 2.512, 18.095], [-3.554, 5.281, 18.069], [-1.088, 0.638, 18.077], [-6.1, -0.017, 18.092], [-0.379, 3.406, 18.089], [-3.232, 2.754, 18.077], [-7.454, 4.774, 20.114], [-1.831, 1.992, 20.086], [-7.135, 1.771, 20.101], [-5.015, 3.906, 20.114], [-4.284, 1.129, 20.086], [-2.165, 4.543, 20.073]]}}, {"contact_face": "(001)", "contact_strains_percent": [0.1, -3.3], "area_angstrom2": 65.2, "formula": "Ga18Ge39Pd44Si39", "electron_barrier_eV": 0.84, "hole_barrier_eV": 0.2, "interface_energy_J_per_m2": 0.53, "rough_electron_barriers_at_the_semiconductors_upper_and_lower_faces_from_the_field_in_its_middle_eV": [0.91, 0.76], "k_mesh": [4, 4, 1], "largest_force_eV_per_angstrom": 0.06, "relaxation_settled": true, "thickest_mixed_layer_angstrom": 2.4, "contact_atoms": 62, "contact_atoms_over_3.6_angstrom_from_the_semiconductors": 28, "structure_from_the_learned_potential": {"lattice_angstrom": [[3.921, 5.545, 0.0], [-7.841, 5.545, 0.0], [3.133, 0.979, 38.978]], "species": ["Ga", "Ga", "Ga", "Pd", "Pd", "Pd", "Pd", "Pd", "Pd", "Ga", "Ga", "Ga", "Si", "Pd", "Pd", "Pd", "Pd", "Pd", "Si", "Ge", "Pd", "Ge", "Pd", "Si", "Ge", "Ge", "Si", "Ge", "Si", "Ge", "Si", "Si", "Ge", "Si", "Si", "Ge", "Ge", "Si", "Si", "Si", "Ge", "Ge", "Ge", "Si", "Si", "Si", "Ge", "Ge", "Ge", "Si", "Si", "Si", "Ge", "Ge", "Ge", "Si", "Si", "Si", "Ge", "Ge", "Ge", "Si", "Si", "Si", "Ge", "Ge", "Ge", "Si", "Si", "Si", "Ge", "Ge", "Ge", "Si", "Si", "Si", "Ge", "Ge", "Ge", "Ge", "Si", "Si", "Ge", "Si", "Ge", "Ge", "Si", "Ge", "Ge", "Si", "Si", "Pd", "Ge", "Si", "Si", "Pd", "Pd", "Pd", "Pd", "Pd", "Ge", "Si", "Ge", "Pd", "Ga", "Ga", "Ga", "Pd", "Pd", "Pd", "Pd", "Pd", "Pd", "Ga", "Ga", "Ga", "Pd", "Pd", "Pd", "Pd", "Pd", "Pd", "Ga", "Ga", "Ga", "Pd", "Pd", "Pd", "Pd", "Pd", "Pd", "Ga", "Ga", "Ga", "Pd", "Pd", "Pd", "Pd", "Pd", "Pd"], "cartesian_positions_angstrom": [[1.917, 3.443, -16.532], [0.64, 7.094, -16.52], [-4.44, 5.357, -16.366], [-2.891, 10.102, -16.091], [-0.424, 2.523, -16.075], [-1.806, 6.299, -16.037], [0.518, 4.96, -15.076], [-5.712, 7.058, -14.974], [-0.599, 8.718, -14.896], [-1.985, 3.984, -14.748], [-3.2, 8.082, -14.699], [-0.33, 0.493, -14.568], [-0.962, 6.499, -13.769], [1.457, 7.096, -13.754], [-3.492, 5.731, -13.739], [-5.128, 9.22, -13.368], [-6.183, 4.91, -13.276], [-0.074, 2.916, -13.178], [-6.092, 7.14, -12.433], [0.996, 5.069, -12.273], [-1.973, 7.933, -12.082], [-4.08, 4.154, -11.804], [-1.503, 5.151, -11.794], [-1.993, 2.752, -11.76], [-3.666, 9.612, -11.487], [-5.867, 6.914, -9.944], [-0.002, 5.59, -9.883], [-2.034, 6.965, -9.837], [-3.947, 5.495, -9.789], [1.96, 6.978, -9.749], [-3.924, 11.123, -9.681], [-5.872, 8.314, -7.949], [0.023, 4.168, -7.921], [-1.964, 8.314, -7.84], [-1.951, 2.805, -7.81], [-3.928, 4.149, -7.814], [-3.919, 9.7, -7.779], [-3.931, 5.553, -5.874], [-7.838, 5.558, -5.854], [0.012, 5.532, -5.913], [-1.954, 6.919, -5.885], [-5.883, 6.955, -5.927], [1.964, 6.936, -5.872], [-1.96, 8.317, -3.921], [-5.881, 8.317, -3.921], [-1.96, 2.772, -3.921], [-3.921, 4.158, -3.921], [-3.921, 9.703, -3.921], [0.0, 4.158, -3.921], [-3.921, 5.545, -1.96], [0.0, 0.0, -1.96], [0.0, 5.545, -1.96], [-1.96, 6.931, -1.96], [-5.881, 6.931, -1.96], [1.96, 6.931, -1.96], [-1.96, 8.317, 0.0], [-5.881, 8.317, 0.0], [-1.96, 2.772, 0.0], [-3.921, 4.158, 0.0], [-3.921, 9.703, 0.0], [0.0, 4.158, 0.0], [-3.921, 5.545, 1.96], [-7.841, 5.545, 1.96], [0.0, 5.545, 1.96], [-1.96, 6.931, 1.96], [-5.881, 6.931, 1.96], [1.96, 6.931, 1.96], [-1.96, 8.317, 3.921], [1.96, 2.772, 3.921], [-1.96, 2.772, 3.921], [-3.921, 4.158, 3.921], [-3.921, 9.703, 3.921], [0.0, 4.158, 3.921], [-3.926, 5.524, 5.904], [-7.856, 5.537, 5.922], [0.009, 5.548, 5.868], [-1.972, 6.923, 5.864], [-5.878, 6.917, 5.882], [1.962, 6.944, 5.894], [0.034, 4.124, 7.792], [-2.008, 8.351, 7.787], [-5.856, 8.267, 7.866], [-3.942, 4.145, 7.891], [-1.954, 2.789, 7.883], [-3.955, 9.738, 7.939], [-2.044, 6.877, 9.639], [0.007, 5.607, 9.668], [1.984, 6.955, 9.849], [-5.853, 6.845, 9.83], [-3.895, 5.361, 9.992], [-3.928, 11.031, 10.053], [-2.534, 3.536, 11.042], [-0.168, 4.368, 11.681], [-2.009, 8.129, 11.657], [1.829, 2.762, 11.765], [-3.953, 9.758, 12.084], [-4.866, 4.572, 12.233], [-0.639, 1.798, 12.241], [0.133, 7.109, 12.493], [-2.179, 5.691, 12.745], [1.914, 5.399, 13.151], [-3.002, 3.594, 13.476], [-3.722, 7.51, 13.453], [-6.072, 6.794, 13.613], [-2.494, 9.936, 14.49], [0.107, 2.786, 14.607], [-0.935, 6.539, 14.72], [-5.155, 9.272, 14.808], [-2.279, 1.771, 14.849], [-4.011, 5.32, 14.903], [-1.519, 4.298, 15.779], [-2.853, 7.826, 15.852], [-0.0, 0.506, 15.885], [-5.272, 7.054, 16.392], [-3.77, 3.298, 16.433], [1.493, 5.272, 16.441], [-0.601, 6.561, 17.171], [-5.796, 4.63, 17.075], [0.658, 2.997, 17.082], [-3.239, 5.67, 17.72], [-4.518, 9.31, 17.723], [-1.883, 1.976, 17.714], [-1.27, 4.302, 18.536], [-2.534, 7.947, 18.542], [0.054, 0.547, 18.488], [-4.044, 3.281, 18.956], [-5.407, 6.953, 18.919], [1.176, 5.12, 18.952], [-1.186, 6.371, 20.002], [-2.515, 10.062, 19.9], [0.076, 2.645, 19.903], [-4.006, 5.389, 20.311], [-5.334, 9.028, 20.311], [1.244, 7.238, 20.289], [-2.049, 3.977, 21.152], [-3.355, 7.694, 21.106], [3.142, 5.806, 21.086], [-0.76, 8.671, 21.752], [-5.98, 6.698, 21.789], [0.542, 4.86, 21.726]]}, "structure_relaxed_in_r2scan": {"lattice_angstrom": [[3.921, 5.545, 0.0], [-7.841, 5.545, 0.0], [3.152, 0.986, 38.959]], "species": ["Ga", "Ga", "Ga", "Pd", "Pd", "Pd", "Pd", "Pd", "Pd", "Ga", "Ga", "Ga", "Si", "Pd", "Pd", "Pd", "Pd", "Pd", "Si", "Ge", "Pd", "Ge", "Pd", "Si", "Ge", "Ge", "Si", "Ge", "Si", "Ge", "Si", "Si", "Ge", "Si", "Si", "Ge", "Ge", "Si", "Si", "Si", "Ge", "Ge", "Ge", "Si", "Si", "Si", "Ge", "Ge", "Ge", "Si", "Si", "Si", "Ge", "Ge", "Ge", "Si", "Si", "Si", "Ge", "Ge", "Ge", "Si", "Si", "Si", "Ge", "Ge", "Ge", "Si", "Si", "Si", "Ge", "Ge", "Ge", "Si", "Si", "Si", "Ge", "Ge", "Ge", "Ge", "Si", "Si", "Ge", "Si", "Ge", "Ge", "Si", "Ge", "Ge", "Si", "Si", "Pd", "Ge", "Si", "Si", "Pd", "Pd", "Pd", "Pd", "Pd", "Ge", "Si", "Ge", "Pd", "Ga", "Ga", "Ga", "Pd", "Pd", "Pd", "Pd", "Pd", "Pd", "Ga", "Ga", "Ga", "Pd", "Pd", "Pd", "Pd", "Pd", "Pd", "Ga", "Ga", "Ga", "Pd", "Pd", "Pd", "Pd", "Pd", "Pd", "Ga", "Ga", "Ga", "Pd", "Pd", "Pd", "Pd", "Pd", "Pd"], "cartesian_positions_angstrom": [[1.858, 3.425, -16.55], [0.606, 7.097, -16.523], [-4.465, 5.354, -16.353], [-2.887, 10.115, -16.079], [-0.454, 2.509, -16.05], [-1.819, 6.327, -16.034], [0.485, 4.939, -15.062], [-5.738, 7.076, -14.97], [-0.619, 8.724, -14.85], [-1.994, 3.999, -14.703], [-3.21, 8.105, -14.71], [-0.286, 0.483, -14.527], [-0.972, 6.514, -13.765], [1.483, 7.112, -13.835], [-3.492, 5.775, -13.728], [-5.099, 9.183, -13.329], [-6.18, 4.934, -13.251], [-0.061, 2.894, -13.159], [-6.06, 7.153, -12.383], [1.014, 5.097, -12.354], [-1.982, 7.973, -12.108], [-4.027, 4.136, -11.808], [-1.443, 5.184, -11.773], [-1.999, 2.738, -11.775], [-3.662, 9.633, -11.447], [-5.858, 6.926, -9.909], [-0.009, 5.612, -9.843], [-2.057, 6.983, -9.852], [-3.969, 5.484, -9.787], [1.969, 6.969, -9.767], [-3.914, 11.128, -9.64], [-5.868, 8.319, -7.913], [0.022, 4.163, -7.905], [-1.964, 8.302, -7.83], [-1.95, 2.796, -7.81], [-3.927, 4.138, -7.816], [-3.916, 9.695, -7.752], [-3.929, 5.542, -5.876], [-7.837, 5.559, -5.841], [0.013, 5.534, -5.909], [-1.955, 6.91, -5.883], [-5.879, 6.947, -5.914], [1.966, 6.937, -5.873], [-1.96, 8.317, -3.921], [-5.881, 8.317, -3.921], [-1.96, 2.772, -3.921], [-3.921, 4.158, -3.921], [-3.921, 9.703, -3.921], [0.0, 4.158, -3.921], [-3.921, 5.545, -1.96], [0.0, 0.0, -1.96], [0.0, 5.545, -1.96], [-1.96, 6.931, -1.96], [-5.881, 6.931, -1.96], [1.96, 6.931, -1.96], [-1.96, 8.317, 0.0], [-5.881, 8.317, 0.0], [-1.96, 2.772, 0.0], [-3.921, 4.158, 0.0], [-3.921, 9.703, 0.0], [0.0, 4.158, 0.0], [-3.921, 5.545, 1.96], [-7.841, 5.545, 1.96], [0.0, 5.545, 1.96], [-1.96, 6.931, 1.96], [-5.881, 6.931, 1.96], [1.96, 6.931, 1.96], [-1.96, 8.317, 3.921], [1.96, 2.772, 3.921], [-1.96, 2.772, 3.921], [-3.921, 4.158, 3.921], [-3.921, 9.703, 3.921], [0.0, 4.158, 3.921], [-3.925, 5.528, 5.902], [-7.851, 5.538, 5.924], [0.005, 5.547, 5.864], [-1.972, 6.925, 5.859], [-5.876, 6.916, 5.872], [1.965, 6.935, 5.89], [0.03, 4.122, 7.782], [-2.002, 8.34, 7.783], [-5.855, 8.274, 7.842], [-3.947, 4.148, 7.887], [-1.956, 2.794, 7.848], [-3.952, 9.727, 7.936], [-2.047, 6.863, 9.636], [0.003, 5.595, 9.664], [1.979, 6.936, 9.811], [-5.848, 6.845, 9.812], [-3.901, 5.356, 9.996], [-3.936, 11.044, 10.05], [-2.554, 3.509, 11.039], [-0.212, 4.303, 11.67], [-2.018, 8.076, 11.674], [1.788, 2.779, 11.725], [-3.987, 9.742, 12.083], [-4.88, 4.558, 12.218], [-0.643, 1.692, 12.18], [0.123, 7.086, 12.492], [-2.162, 5.621, 12.801], [1.889, 5.36, 13.143], [-3.06, 3.572, 13.487], [-3.702, 7.499, 13.429], [-6.072, 6.808, 13.58], [-2.504, 9.942, 14.46], [0.076, 2.782, 14.545], [-0.961, 6.617, 14.721], [-5.156, 9.26, 14.817], [-2.299, 1.771, 14.869], [-4.061, 5.327, 14.886], [-1.536, 4.323, 15.698], [-2.862, 7.85, 15.849], [0.01, 0.516, 15.851], [-5.248, 7.069, 16.4], [-3.747, 3.334, 16.454], [1.559, 5.288, 16.457], [-0.551, 6.552, 17.14], [-5.794, 4.652, 17.059], [0.655, 3.025, 17.004], [-3.206, 5.686, 17.744], [-4.495, 9.315, 17.733], [-1.849, 2.006, 17.731], [-1.222, 4.333, 18.514], [-2.472, 7.963, 18.505], [0.078, 0.559, 18.474], [-4.026, 3.3, 18.957], [-5.418, 6.96, 18.91], [1.195, 5.13, 18.961], [-1.153, 6.393, 19.99], [-2.508, 10.062, 19.876], [0.087, 2.656, 19.887], [-4.052, 5.391, 20.322], [-5.356, 9.015, 20.32], [1.228, 7.245, 20.293], [-2.043, 3.998, 21.13], [-3.358, 7.696, 21.059], [3.144, 5.804, 21.072], [-0.764, 8.702, 21.759], [-5.985, 6.695, 21.827], [0.554, 4.868, 21.757]]}}], "notes_on_the_results": {"notes": ["at hole barriers under 0.13 eV the Fermi level is inside r²SCAN's own valence band, whose holes may hold the barrier up", "in all of its cells the two crystals have mixed, so the interface isn't abrupt: the barrier there is that of the mixed layer found, and not of the contact's own crystal and face, and the interface energy includes the heat of that reaction, as far as this thin cell and short search let it go", "the search could add or remove atoms at the chemical potentials given, as if from a reservoir, and the interface energy includes what that gained; had the two crystals been their only source, with pure elements left over, the same cells would give 1.02 J/m², or less if those elements reacted in turn"]}, "run_times": ["structure search with the learned potential PET-MAD, 3 runs (84 to 140 atoms): 510 to 1,120 s each on 16 vCPUs (AMD EPYC).", "r²SCAN relaxation in our DFT code, 3 runs (84 to 140 atoms): 119 to 332 s each on 16 vCPUs (Intel Xeon).", "r²SCAN single point in our DFT code (84 atoms): 374 s on 16 vCPUs (Intel Xeon).", "r²SCAN single point in our DFT code, 2 runs (92 to 140 atoms): 161 to 666 s each on 16 vCPUs (AMD EPYC, Intel Xeon)."]}